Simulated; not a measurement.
{"formula": "Sr2La2CoFeO8", "space_group": "Pm", "property": "dielectric response", "method": {"name": "r²SCAN+U (U = 2.3 eV on Co and 2.5 eV on Fe) finite displacements for the vibrations and the Born charges, by forces and Berry phases, and PBEsol+U (U = 3.32 eV on Co and 3.5 eV on Fe) perturbation theory for the electronic permittivity, at 0 K, in its magnetic order", "program": "dft", "known_error": "In our tests on magnetic insulators, nearly all with a U, PBEsol's electronic permittivity on its own structures was typically 17% above the measured one (17 crystals, whose mean errors ran from 5 to 40%), and in CrN, where it stood in as it does here, both permittivities were about 35% above those of one measured film."}, "notes": ["The indices and the reflectance, at normal incidence, hold well below the gap and above the vibrations, and the polarisability is by Clausius and Mossotti's relation. A single permittivity is a mean over directions, and the single index and the reflectance follow from the mean electronic permittivity. The principal indices are listed lowest first, and the birefringence is their spread.", "Tensors have x along a and y in the plane of a and b, and a Born tensor is that of the atom at its site's listed position, with a row for each direction of the field. An element's sites are numbered in the structure's order.", "The listed frequencies are harmonic, at Γ and transverse, with each degenerate set given once, and a negative one is imaginary. Stability away from Γ wasn't calculated.", "The remaining notes are on the crystal's structure and ground state.", "In our tests on oxides, the gap in r²SCAN with a U missed measured ones by 0.5 eV on average, and was about as often too wide as too narrow.", "r²SCAN+U can choose the wrong magnetic order, or give one to a crystal that really has none.", "With a U, an order of the d orbitals can distort a crystal far more than it really does."], "caution": "Some of these results are doubtful; see the notes after them.", "values": {"static_permittivity": null, "electronic_permittivity": 9.32, "ionic_permittivity": null, "refractive_index": 3.05, "principal_refractive_indices": [2.382, 3.321, 3.355], "birefringence": 0.972, "reflectance_below_the_gap": 0.257, "electronic_polarisability_Å3_per_formula_unit": 32.8, "static_permittivity_tensor": null, "electronic_permittivity_tensor": [[11.0, 0, 0], [0, 11.3, 0], [0, 0, 5.67]], "born_charges_e": [{"site": "Sr1", "mean": 2.43, "tensor": [[2.46, 0, 0.07], [0, 2.16, 0], [0.05, 0, 2.68]]}, {"site": "Sr2", "mean": 2.47, "tensor": [[2.16, 0, -0.03], [0, 2.59, 0], [-0.03, 0, 2.66]]}, {"site": "La1", "mean": 4.11, "tensor": [[4.31, 0, 0.02], [0, 3.45, 0], [-0.05, 0, 4.58]]}, {"site": "La2", "mean": 4.22, "tensor": [[3.7, 0, -0.08], [0, 4.27, 0], [-0.06, 0, 4.7]]}, {"site": "Co", "mean": 2.97, "tensor": [[3.28, 0, 0.01], [0, 3.31, 0], [0.05, 0, 2.32]]}, {"site": "Fe", "mean": 4.46, "tensor": [[5.07, 0, -0.01], [0, 5.03, 0], [0.05, 0, 3.29]]}, {"site": "O1", "mean": -2.44, "tensor": [[-2.72, 0, -0.02], [0, -1.85, 0], [-0.02, 0, -2.76]]}, {"site": "O2", "mean": -2.6, "tensor": [[-1.8, 0, 0.09], [0, -2.46, 0], [0.04, 0, -3.55]]}, {"site": "O3", "mean": -2.64, "tensor": [[-2.86, 0, 0], [0, -2.14, 0], [-0.02, 0, -2.91]]}, {"site": "O4", "mean": -2.79, "tensor": [[-2.03, 0, -0.03], [0, -2.68, 0], [0.01, 0, -3.65]]}, {"site": "O5", "mean": -2.52, "tensor": [[-2.87, 1.03, -0.2], [1.02, -2.87, -0.27], [-0.32, -0.11, -1.81]]}, {"site": "O6", "mean": -2.58, "tensor": [[-2.91, -1.07, 0.2], [-1.06, -2.97, -0.23], [0.31, -0.17, -1.87]]}], "infrared_active_frequencies_cm-1": [-42, 82, 90, 92, 131, 133, 135, 138, 152, 155, 162, 165, 184, 192, 200, 206, 215, 227, 241, 242, 247, 256, 274, 291, 334, 347, 355, 356, 374, 394, 399, 399, 465, 475, 476, 491, 631, 645, 648], "permittivity_that_each_adds": null, "other_optical_frequencies_cm-1": [], "highest_polar_longitudinal_frequency_cm-1": 686}, "structure": {"cell": {"a": 5.401, "b": 5.386, "c": 6.97, "beta": 112.72}, "sites": [["Sr", "1a", 0, 0, 0], ["Sr", "1b", 0.209, 0.5, 0.4233], ["La", "1a", 0.6993, 0, 0.4293], ["La", "1b", 0.4928, 0.5, 0.9924], ["Co", "1a", 0.35, 0, 0.7044], ["Fe", "1b", 0.8587, 0.5, 0.72], ["O", "1a", 0.2093, 0, 0.3756], ["O", "1a", 0.5338, 0, 0.0697], ["O", "1b", 0.0218, 0.5, 0.0341], ["O", "1b", 0.6791, 0.5, 0.3655], ["O", "2c", 0.1052, 0.2474, 0.7089], ["O", "2c", 0.6023, 0.25, 0.7163]], "relaxed_in": "r²SCAN+U (U = 2.3 eV on Co and 2.5 eV on Fe)", "starting_structure": "a calculated one from the Materials Project"}, "ground_state": {"method": "r²SCAN+U", "program": "dft", "energy_above_hull_meV_per_atom": 20, "magnetic_order": "antiferromagnetic"}, "notes_on_the_results": {"notes": ["Perturbation theory here doesn't take r²SCAN with spin, so the electronic permittivity is PBEsol+U's, on the same structure. HSE06 gave no electronic permittivity. In HSE06 the crystal doesn't keep its magnetic order. So PBEsol stood in for HSE06, with a U of 3.32 eV on Co and 3.5 eV on Fe. In our tests PBEsol+U's value was 8 to 34% above HSE06's in seven magnets, and 81% in one with a narrow gap, so it doesn't compare well with another crystal's in HSE06.", "The static permittivity is too unsure to count as a result. A vibration at Γ is imaginary, at 42i cm⁻¹, so in r²SCAN+U the crystal would distort, unless zero-point motion or heat holds it. The ions' response holds only at a minimum. Moving the atoms along the vibration at 42i cm⁻¹ would lower the space group to P1. From the electrons and the real vibrations alone, the static permittivity would be 27.3 along b, and from 25.1 to 48.6 in the plane of a and c, with a mean of 33.7. That leaves out a polar vibration that came out imaginary or at zero, so a real crystal's value may be far higher for a field along that vibration's dipole.", "The lowest optical vibration's kinetic energy is 65% O and 31% La, and the highest one's 88% O.", "By site, the lowest vibration's kinetic energy is 42% O2, 31% La2 and 11% O4.", "With so narrow a gap the electronic permittivity can be far off.", "A comparison in PBEsol, with a U of 3.32 eV on Co and 3.5 eV on Fe, on the crystal relaxed again, gave no result. One of its runs stopped before its end. That relaxation, and any run in PBEsol with phonons or Berry phases, count in this record's times, but not in its values.", "The remaining notes are on the crystal's structure and ground state.", "The crystal's relaxation began in space group Amm2 with 14 atoms in the primitive cell, and didn't keep that symmetry.", "Another structure of this formula, one from the Materials Project in space group Amm2, lies 19 meV per atom below the crystal."]}, "run_times": {"this_property": ["r²SCAN+U finite-difference Γ-point phonons with their ground state (28 atoms, 100 k-points, spin-polarised): 1.7 h on 16 vCPUs (AMD EPYC).", "r²SCAN+U single point with Berry-phase polarisation, 53 runs (28 atoms, 147 k-points, spin-polarised): 57 s to 5.5 min each on 16 vCPUs, summing to 1.8 h.", "HSE06 single point (28 atoms, 24 k-points, spin-polarised): 30 min on 16 vCPUs (AMD EPYC).", "PBEsol+U single point, 2 runs (28 atoms, 32 k-points, spin-polarised): 38 to 70 s each on 4 vCPUs (AMD EPYC).", "PBEsol+U single point, 2 runs (28 atoms, spin-polarised): 21 s (100 k-points) and 36 s (128 k-points) on 16 vCPUs (AMD EPYC).", "PBEsol+U search for the lowest filling of the orbitals (28 atoms, 8 k-points, spin-polarised, light settings): 5.6 min on 4 vCPUs (AMD EPYC).", "PBEsol+U single point with band energies, 4 runs (28 atoms, 100 k-points, spin-polarised): from 25 s (bands at 21 k-points) to 1.8 min (bands at 125 k-points) on 16 vCPUs (AMD EPYC), summing to 4.1 min.", "PBEsol+U DFPT permittivity and Born charges with their ground state (28 atoms, 100 k-points, 864-point k-mesh for the field's response in a reduced basis, spin-polarised): 25 min on 32 vCPUs (Intel Xeon).", "PBEsol+U relaxation, 2 runs (28 atoms, spin-polarised): 41 s (100 k-points, 2 steps) and 64 s (60 k-points, 8 steps) on 16 vCPUs (AMD EPYC).", "PBEsol+U DFPT Γ-point phonons, permittivity and Born charges with their ground state, unfinished (28 atoms, 100 k-points, spin-polarised): 2.5 h on 16 vCPUs (AMD EPYC).", "Together these used 120 vCPU-hours."]}}